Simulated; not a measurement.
{"formula": "SrPd2Zn5", "space_group": "Immm", "property": "optical response and colour of a metal", "method": {"name": "r²SCAN", "program": "dft", "known_error": "In our tests on 21 metals, its reflectance near 633 nm missed the measured one by 4 percentage points in the median, but by 19 to 28 in copper, TiN and AuAl₂, and in an earlier test by 38 in VN."}, "notes": ["The spectrum is that of independent particles, without local fields or spin–orbit coupling. The free electrons' damping isn't calculated, but taken as 0.1 eV. The transitions between bands are smeared by 0.1 eV, and their lifetimes, which would smooth peaks and dips, are left out.", "A reflectance is a flat surface's at normal incidence, and the colour is that of its mirror reflection in daylight. They and ε are means over polarisations. The film is free-standing and has that mean ε, and the sunlight is AM1.5G. The sphere is far smaller than the wavelength, and a value for a range is a mean over photon energy.", "The lowest plasmon is taken as the first energy at which ε₁ rises through zero with an ε₂ under 2, or under 5 if that zero is sharp. The strongest peak of energy loss can lie far higher."], "values": {"unscreened_plasma_energy_of_free_electrons_eV": 5.7, "least_unscreened_plasma_energy_over_polarisations_eV": 5.26, "polarisation_of_plasmon_and_onset": "along a", "lowest_plasmon_eV": 6.52, "interband_onset_eV": null, "reflectance_percent": {"450 nm": 71, "550 nm": 82, "633 nm": 83, "650 nm": 83}, "permittivity_at_633_nm": {"ε1": -20, "ε2": 11}, "interband_ε2": {"0.5 eV": 115, "0.75 eV": 73, "1 eV": 41, "1.25 eV": 29, "1.5 eV": 25, "2 eV": 9.9, "3 eV": 4.4, "5 eV": 4.0}, "plasmonic_quality_−ε1/ε2_at_633_nm": 1.8, "colour_CIELAB": {"L*": 92, "a*": -2, "b*": 8, "C*": 8}, "sunlight_absorbed_by_an_opaque_piece_percent": 21, "daylight_through_a_10_nm_film_percent": 35, "width_of_hyperbolic_range_eV": 0.0, "absorption_of_a_small_sphere_in_water_um2_per_um3": {"400 to 700 nm": 25, "700 to 1350 nm": 2.5}, "mean_interband_ε2_from_800_to_2500_nm": 52}, "structure": {"cell": {"a": 4.071, "b": 7.297, "c": 9.899}, "sites": [["Sr", "2a", 0, 0, 0], ["Pd", "4j", 0.5, 0, 0.2521], ["Zn", "2d", 0.5, 0, 0.5], ["Zn", "8l", 0, 0.1822, 0.3512]], "relaxed_in": "r²SCAN", "starting_structure": "a calculated one from the Alexandria database"}, "ground_state": {"method": "r²SCAN", "program": "dft", "energy_above_hull_meV_per_atom": 84, "magnetic_order": "none"}, "notes_on_the_results": {"notes": ["The free electrons' plasma energy is 5.70 eV (6.0 along a, 5.3 along b and 5.8 along c). The plasmon is given for light polarised along a, where the crystal conducts best. With the transitions between bands, the lowest plasmon lies at 6.52 eV, where that polarisation's ε₁ rises through zero and ε₂, with the free electrons' part, is 1.7. By axis, the lowest plasmons are: 6.52 eV along a, 6.92 eV along b and 6.87 eV along c.", "For light polarised along a, the ε₂ of the transitions between bands is already over 1 at 0.3 eV, the lowest energy that is looked at, so no onset is given. A clear window, in which it stays under 1 just above the plasmon, is looked for only where the plasmon lies under 5 eV.", "At 633 nm, depending on the polarisation, it reflects 82% along a, 79% along b and 86% along c, a contrast of 7 points.", "The absorption of a small sphere of it in water has no strong, clear peak between 0.5 and 5 eV, but rises to 123 μm² per μm³ by 5 eV. The sphere's plasmon needs ε₁ near −3.5 and a small ε₂.", "From 6.53 eV to 6.92 eV, ε₁ is negative for one polarisation and positive for another, and that is the widest of several such stretches. But to count as hyperbolic it has to be larger in size than ε₂ in both, and no such range is 0.05 eV wide. Within that stretch it comes nearest at 6.76 eV, where ε is 0.46 + 1.9i along a, −0.44 + 1.8i along b and −0.42 + 2.0i along c."]}, "run_times": {"this_property": ["r²SCAN single point with independent-particle optics (8 atoms, 432 k-points, 216-point k-mesh for the optics, 114 bands, k·p interpolation between the k-points): 85 s on 4 vCPUs (AMD EPYC)."]}}